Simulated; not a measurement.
{"formula": "Na3ScNp2S6", "space_group": "C2/m", "property": "Bader charges", "method": {"name": "r²SCAN, with Bader's analysis of the density", "program": "our DFT code", "known_error": "In our tests on over 100 crystals, our DFT code's and VASP's mean charges of an element differed by 0.01 e in the median, and by about 0.3 e at most, in perchlorates, where our DFT code's match a calculation with all the electrons."}, "notes": ["A Bader charge is not an oxidation state: in a salt it's usually smaller, and in an alloy it also counts how the atoms share the space.", "Our own script averages the atoms' charges, and gives any maximum of the density on a bond between two like atoms of a non-metal or metalloid to those atoms.", "The values leave out spin–orbit coupling.", "The remaining notes are on the crystal's structure and ground state.", "A partly filled 5f shell has several states in r²SCAN, and a calculation can end in one that is up to 0.1 eV per atom above the lowest, with another gap and another ranking of the magnetic orders.", "The ground state's moments on neptunium are the spins alone, without the orbital moments that spin–orbit coupling brings. The real moments on neptunium, and their order, may be quite different, or they may vanish.", "r²SCAN puts the filled 5f levels of neptunium too high and the empty ones too low, so the real gap may be much wider than r²SCAN's.", "With spin–orbit coupling a gap in r²SCAN is usually too narrow, so it needn't be nearer the real one than the gap without.", "r²SCAN can choose the wrong magnetic order, or give one to a crystal that really has none."], "caution": "The crystal's structure or ground state is in some doubt; see the notes after the results.", "structure": {"cell": {"a": 6.915, "b": 11.983, "c": 6.988, "beta": 109.32}, "sites": [["Na", "2a", 0, 0, 0], ["Na", "4g", 0, 0.3334, 0], ["Sc", "2d", 0, 0.5, 0.5], ["Np", "4h", 0, 0.1667, 0.5], ["S", "4i", 0.2605, 0, 0.725], ["S", "8j", 0.2335, 0.3424, 0.7275]], "relaxed_in": "r²SCAN", "starting_structure": "a calculated one from the Alexandria database"}, "values": {"mean_charges_e": {"Na": 0.87, "Sc": 1.88, "Np": 1.88, "S": -1.37}, "mean_basin_volumes_Å3": {"Na": 9.4, "Sc": 10.6, "Np": 20.8, "S": 32.2}}, "ground_state": {"method": "r²SCAN", "program": "our DFT code", "energy_above_hull_meV_per_atom": 13, "magnetic_order": "ferromagnetic", "kind_of_order_is_decided_in_this_method": false}, "notes_on_the_results": {"notes": ["The remaining notes are on the crystal's structure and ground state.", "The magnetic order is undecided, since the lowest states are too close to rank with confidence.", "The gap depends on the order: in r²SCAN and on the same k-points, another state, with opposed spins and no net moment, has a gap that is 0.13 eV wider."]}, "run_times": {"this_property": ["Our DFT code, r²SCAN single point with Bader charges (12 atoms, 160 k-points, spin-polarised): 8.0 min on 16 vCPUs (Intel Xeon)."]}}